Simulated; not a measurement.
{"material": "amorphous SiO₂/largely crystalline HfO₂ with an oxide layer of 75% Pa and 25% V", "family": "dipole layers between amorphous silica and largely crystalline hafnia", "design": {"dopant": "V", "codopant": "Pa", "share": 75}, "added_cations_1e14_per_cm2": {"Pa": 5.44, "V": 1.81}, "method": "Learned potentials made this structure. NEP89 quenched the two films, and PET-MAD relaxed them, and then, with every mass set to 25 u, melted the middle of the stack at 5000 K, held it at 3200 K for 4.5 ps, cooled it to 1400 K in 9 ps and then to 100 K, and relaxed it. r²SCAN at 500 eV (PAW, Γ point, dipole correction) then relaxed it for up to 12 steps, towards 0.12 eV/Å. Atoms tagged 0 stayed where the potentials put them, and those tagged 2 moved as one body. The undoped stacks' and crystalline oxides' values were calculated beforehand in the DFT code, with the same PAW files. A threshold shift is the vacuum step of a blank, which is the same stack with a layer of HfO₂, less this stack's.", "check_against_measurements": "This method missed its check: for six elements, differences between mean shifts were 0.32 V off, where 0.25 was allowed and predicting no change gives 0.44. That supports a large change's direction, and not its size. The other quantities are unchecked. No measured shift was compared for Pa. No measured shift was compared for V.", "limits": "There is no silicon channel, gate metal or fixed charge, and the layer was put at the interface by hand. The potentials have no explicit long-range electrostatics. PET-MAD's energies favour large dipoles more than r²SCAN's do, so it probably exaggerates differences between layers. The slab's free faces can set its gap. The melt's height is fixed by an assumed volume for each oxide, which the added thickness mostly repeats.", "note": "This is one small glass. Its step scatters from glass to glass by 0.6 to 1.2 V, depending on the layer, so only the mean of many is a prediction. A state's shares are as the DFT code divides it among the atoms, and another division would give other shares.", "zero_of_the_shifts": "The blank only adds HfO₂ to HfO₂, which should shift nothing, yet its vacuum step lies 0.26 ± 0.05 V from that of the stack with no layer, for an unknown cause. So the zero of these shifts is unsure by about that much, and those from the blank were mostly more negative than the measured ones.", "threshold_shift_of_all_cells_V": {"mean": -0.267, "standard_error": 0.06, "cells": 127, "mean_from_the_stack_with_no_layer": -0.001}, "r2SCAN": {"vacuum_step_hafnia_less_silica_eV": -1.319, "slab_gap_eV": 3.038, "highest_filled_state_shares": {"O": 0.91, "Si": 0.0, "Hf": 0.02, "Pa": 0.06, "V": 0.0}, "lowest_empty_state_shares": {"O": 0.21, "Si": 0.0, "Hf": 0.01, "Pa": 0.35, "V": 0.43}, "threshold_shift_V": -0.535, "largest_force_left_eV_per_angstrom": 0.129, "dopants": {"Pa": {"effective_coordination_number": 5.27, "oxygen_bond_angstrom": 2.159, "share_of_its_oxygens_on_Si": 0.17, "share_of_its_oxygens_on_Hf": 0.77}, "V": {"effective_coordination_number": 3.88, "oxygen_bond_angstrom": 1.701, "share_of_its_oxygens_on_Si": 0.0, "share_of_its_oxygens_on_Hf": 0.43}}, "Si_O_Si_bridges": 44, "oxygens_on_one_Si": 8, "O_O_bonds": 0}, "structure_from_the_learned_potentials": {"cell_angstrom": [10.5, 10.5, 30.0], "elements": "O O O O O O O O O O Si O O Si O Si O Si Si Si O O Si O Si Si O O O O O O O O O Si Si Si Si O O O O Si Si Si Si O O O O O O Si O Si Si Si O Si Si O O O Si O O O O O O O Hf O O Hf O O O Hf Hf O Hf O Hf Hf Hf Hf O Hf O O Hf O O O Hf Hf Hf O O O O O O O O O O O O Hf Hf O Hf Hf O O O Hf O O Hf O O O O O Hf O O O O O O Hf O O Hf O O O O Hf Pa O O O O O O Pa O O Pa O O O O O O V O Pa O Pa V Pa O O O O", "tags": "0000001010011001100101110011100000010111111100110101001010111010101111111112112222111122112121221122222111122212112212111111212121221221221122221111111111111111111111111111", "positions_angstrom": [[5.554, 1.892, 6.3], [6.562, 4.452, 5.792], [10.26, 9.547, 7.737], [0.335, 1.472, 8.856], [4.855, 10.169, 7.664], [3.696, 0.195, 5.324], [6.896, 3.342, 12.673], [0.95, 10.071, 5.41], [1.484, 8.607, 12.363], [6.982, 8.707, 7.765], [5.445, 3.518, 6.594], [10.172, 1.474, 19.056], [3.896, 0.751, 11.633], [2.313, 3.588, 6.228], [0.058, 5.784, 8.003], [3.54, 6.921, 9.47], [4.143, 3.391, 11.522], [0.138, 5.9, 6.388], [1.889, 1.726, 8.46], [0.621, 9.575, 13.36], [4.656, 7.613, 8.569], [3.01, 8.106, 10.431], [6.96, 8.976, 12.841], [7.603, 3.58, 9.966], [2.177, 0.62, 5.784], [10.296, 10.442, 9.066], [5.294, 5.71, 12.43], [0.141, 5.949, 12.774], [8.859, 2.041, 11.628], [8.821, 9.131, 5.707], [3.919, 3.954, 6.136], [5.776, 3.847, 8.184], [0.394, 7.495, 6.038], [2.238, 0.575, 7.392], [6.264, 9.827, 5.524], [5.354, 0.16, 11.276], [7.304, 8.705, 6.152], [3.157, 2.129, 11.245], [0.912, 5.927, 9.336], [7.869, 5.666, 12.551], [9.035, 10.464, 10.065], [6.586, 5.846, 10.114], [3.988, 5.632, 10.292], [3.994, 4.995, 11.771], [7.601, 5.665, 6.234], [6.919, 4.729, 8.988], [9.139, 0.429, 11.638], [1.434, 9.977, 14.668], [7.612, 5.646, 7.856], [2.33, 6.318, 8.605], [9.173, 5.46, 5.787], [8.102, 10.046, 12.448], [2.057, 3.175, 7.775], [10.387, 9.056, 6.194], [1.006, 9.78, 9.972], [5.102, 0.3, 6.18], [6.636, 6.253, 11.677], [5.566, 8.991, 8.53], [0.772, 4.642, 10.311], [1.467, 8.448, 10.746], [7.351, 2.643, 11.284], [7.103, 7.134, 5.697], [2.658, 5.298, 12.608], [1.957, 2.213, 5.361], [7.59, 4.472, 13.656], [1.336, 4.87, 5.878], [5.575, 9.648, 10.016], [6.856, 7.836, 11.702], [0.042, 0.263, 12.418], [0.516, 7.237, 10.231], [2.88, 1.844, 9.689], [6.37, 1.404, 10.972], [3.152, 5.415, 20.532], [1.214, 2.977, 17.121], [1.314, 6.809, 20.961], [1.362, 7.069, 23.144], [6.894, 4.068, 18.747], [8.375, 4.184, 20.807], [8.361, 5.704, 24.62], [10.112, 4.404, 24.249], [4.864, 1.82, 23.147], [4.864, 5.701, 24.616], [10.116, 5.35, 20.524], [1.391, 1.533, 21.02], [8.344, 7.897, 19.205], [2.951, 9.193, 15.704], [6.61, 9.653, 24.246], [6.614, 4.408, 24.247], [1.767, 2.435, 12.029], [3.133, 0.341, 20.574], [6.61, 8.18, 22.854], [2.402, 8.789, 17.578], [1.361, 1.818, 23.148], [5.11, 6.709, 17.008], [1.36, 8.509, 24.669], [8.359, 0.451, 24.623], [1.576, 6.256, 14.182], [8.408, 2.724, 19.293], [10.109, 9.655, 24.247], [3.112, 2.93, 22.863], [10.112, 2.93, 22.861], [8.358, 8.51, 24.666], [4.865, 3.26, 24.673], [2.963, 1.464, 18.95], [3.014, 4.072, 18.923], [4.92, 4.212, 20.563], [1.349, 4.256, 20.748], [4.858, 0.451, 24.619], [10.112, 8.18, 22.857], [3.111, 8.181, 22.857], [1.645, 9.426, 20.349], [8.361, 7.068, 23.142], [1.282, 7.88, 19.073], [9.933, 8.562, 13.825], [4.86, 7.069, 23.142], [3.113, 4.404, 24.249], [10.038, 9.095, 18.815], [1.362, 5.7, 24.617], [4.885, 6.728, 20.981], [6.627, 5.319, 20.582], [8.547, 2.204, 17.177], [6.753, 4.986, 14.926], [6.53, 5.271, 16.948], [8.267, 9.394, 20.741], [8.362, 3.261, 24.673], [8.345, 1.473, 20.984], [10.109, 5.652, 22.661], [10.134, 6.634, 18.942], [8.362, 1.818, 23.149], [4.616, 9.511, 20.148], [1.361, 3.258, 24.676], [3.104, 0.402, 22.662], [4.862, 1.448, 21.005], [3.112, 5.653, 22.663], [10.107, 0.402, 22.664], [1.351, 2.859, 19.201], [4.861, 8.509, 24.67], [6.609, 0.403, 22.663], [6.518, 0.075, 20.46], [8.387, 6.76, 20.961], [1.358, 0.45, 24.621], [6.613, 5.652, 22.659], [6.614, 2.931, 22.86], [3.11, 9.656, 24.247], [4.887, 7.96, 18.557], [9.108, 9.868, 16.291], [0.254, 6.533, 15.689], [7.155, 8.359, 14.304], [9.095, 4.01, 14.064], [2.956, 7.5, 14.824], [6.688, 6.529, 18.988], [0.424, 4.019, 12.375], [4.964, 1.377, 17.002], [3.042, 6.767, 19.027], [10.127, 10.481, 20.487], [8.613, 5.008, 16.685], [5.624, 9.856, 12.653], [6.671, 1.49, 19.088], [6.72, 9.183, 18.863], [9.747, 1.651, 14.974], [7.952, 7.508, 17.133], [5.373, 0.313, 15.828], [1.229, 4.27, 14.525], [10.193, 3.884, 16.206], [4.059, 0.307, 14.806], [4.835, 2.84, 18.73], [8.619, 0.958, 15.941], [8.916, 7.743, 15.426], [5.05, 3.975, 17.037], [4.979, 9.269, 16.549], [10.065, 3.973, 18.904], [6.992, 0.773, 15.206]]}, "structure_after_r2SCAN": {"cell_angstrom": [10.5, 10.5, 30.0], "elements": "O O O O O O O O O O Si O O Si O Si O Si Si Si O O Si O Si Si O O O O O O O O O Si Si Si Si O O O O Si Si Si Si O O O O O O Si O Si Si Si O Si Si O O O Si O O O O O O O Hf O O Hf O O O Hf Hf O Hf O Hf Hf Hf Hf O Hf O O Hf O O O Hf Hf Hf O O O O O O O O O O O O Hf Hf O Hf Hf O O O Hf O O Hf O O O O O Hf O O O O O O Hf O O Hf O O O O Hf Pa O O O O O O Pa O O Pa O O O O O O V O Pa O Pa V Pa O O O O", "tags": "0000001010011001100101110011100000010111111100110101001010111010101111111112112222111122112121221122222111122212112212111111212121221221221122221111111111111111111111111111", "positions_angstrom": [[5.554, 1.892, 6.3], [6.562, 4.452, 5.792], [10.26, 9.547, 7.737], [0.335, 1.472, 8.856], [4.855, 10.169, 7.664], [3.696, 0.195, 5.324], [6.946, 3.279, 12.629], [0.95, 10.071, 5.41], [1.503, 8.603, 12.342], [6.982, 8.707, 7.765], [5.445, 3.518, 6.594], [10.279, 1.003, 18.987], [3.969, 0.749, 11.622], [2.313, 3.588, 6.228], [0.058, 5.784, 8.003], [3.556, 6.926, 9.486], [4.255, 3.374, 11.453], [0.138, 5.9, 6.388], [1.889, 1.726, 8.46], [0.607, 9.497, 13.355], [4.656, 7.613, 8.569], [3.018, 8.121, 10.42], [7.029, 8.948, 12.832], [7.624, 3.554, 9.926], [2.177, 0.62, 5.784], [10.296, 10.442, 9.066], [5.408, 5.668, 12.446], [0.316, 5.914, 12.923], [8.929, 2.03, 11.567], [8.821, 9.131, 5.707], [3.919, 3.954, 6.136], [5.776, 3.847, 8.184], [0.394, 7.495, 6.038], [2.238, 0.575, 7.392], [6.264, 9.827, 5.524], [5.407, 0.12, 11.266], [7.304, 8.705, 6.152], [3.241, 2.122, 11.218], [0.921, 5.944, 9.33], [8.016, 5.576, 12.495], [9.052, 10.419, 10.084], [6.623, 5.826, 10.129], [4.014, 5.668, 10.347], [4.094, 4.963, 11.786], [7.601, 5.665, 6.234], [6.919, 4.729, 8.988], [9.184, 0.412, 11.647], [1.4, 9.791, 14.709], [7.612, 5.646, 7.856], [2.355, 6.292, 8.626], [9.173, 5.46, 5.787], [8.122, 10.086, 12.487], [2.057, 3.175, 7.775], [10.387, 9.056, 6.194], [1.028, 9.797, 9.955], [5.102, 0.3, 6.18], [6.747, 6.218, 11.687], [5.566, 8.991, 8.53], [0.796, 4.674, 10.341], [1.479, 8.466, 10.731], [7.405, 2.594, 11.227], [7.103, 7.134, 5.697], [2.765, 5.166, 12.67], [1.957, 2.213, 5.361], [7.749, 4.353, 13.575], [1.336, 4.87, 5.878], [5.613, 9.606, 10.018], [7.02, 7.791, 11.704], [0.084, 0.238, 12.432], [0.522, 7.256, 10.215], [2.895, 1.825, 9.681], [6.436, 1.349, 10.939], [3.28, 4.949, 20.428], [1.312, 2.357, 17.025], [1.475, 6.295, 20.871], [1.5, 6.537, 23.048], [7.059, 3.64, 18.682], [8.519, 3.691, 20.735], [8.5, 5.171, 24.524], [10.25, 3.872, 24.153], [5.003, 1.288, 23.051], [5.003, 5.168, 24.52], [10.259, 4.848, 20.426], [1.524, 1.029, 20.903], [8.492, 7.436, 19.092], [2.933, 9.011, 15.715], [6.748, 9.12, 24.15], [6.753, 3.875, 24.151], [1.874, 2.449, 12.037], [3.291, -0.133, 20.479], [6.749, 7.648, 22.758], [2.536, 8.41, 17.586], [1.5, 1.286, 23.052], [5.38, 6.539, 16.809], [1.499, 7.977, 24.573], [8.498, -0.081, 24.527], [1.762, 6.061, 14.318], [8.526, 2.266, 19.231], [10.248, 9.122, 24.151], [3.251, 2.397, 22.766], [10.251, 2.398, 22.765], [8.497, 7.977, 24.57], [5.004, 2.728, 24.577], [3.168, 1.025, 18.866], [3.117, 3.616, 18.816], [5.052, 3.735, 20.431], [1.48, 3.749, 20.661], [4.997, -0.082, 24.523], [10.25, 7.648, 22.761], [3.25, 7.649, 22.761], [1.776, 8.948, 20.294], [8.5, 6.536, 23.046], [1.432, 7.409, 19.007], [9.858, 8.523, 13.718], [4.999, 6.536, 23.046], [3.252, 3.872, 24.153], [10.186, 8.621, 18.761], [1.501, 5.167, 24.521], [5.024, 6.225, 20.895], [6.761, 4.871, 20.483], [8.646, 1.761, 17.11], [7.021, 4.96, 14.865], [6.79, 5.023, 16.931], [8.422, 8.913, 20.638], [8.501, 2.729, 24.577], [8.466, 0.966, 20.877], [10.248, 5.119, 22.565], [10.278, 6.163, 18.885], [8.5, 1.285, 23.052], [4.767, 9.044, 20.049], [1.5, 2.726, 24.58], [3.243, -0.13, 22.566], [5.011, 0.945, 20.925], [3.25, 5.121, 22.566], [10.246, -0.13, 22.567], [1.499, 2.353, 19.118], [5.0, 7.976, 24.574], [6.748, -0.13, 22.566], [6.662, -0.38, 20.344], [8.497, 6.263, 20.843], [1.497, -0.083, 24.525], [6.752, 5.12, 22.563], [6.753, 2.399, 22.763], [3.249, 9.123, 24.151], [5.0, 7.591, 18.422], [9.063, 9.482, 16.235], [0.395, 6.666, 15.675], [7.187, 8.271, 14.283], [9.238, 3.775, 13.903], [3.15, 7.373, 14.801], [6.777, 6.117, 18.881], [0.512, 3.998, 12.369], [4.927, 1.368, 16.679], [3.192, 6.312, 18.925], [10.26, 10.012, 20.391], [8.798, 4.459, 16.615], [5.666, 9.774, 12.616], [6.773, 1.048, 18.958], [6.873, 8.737, 18.753], [9.724, 1.299, 14.888], [8.174, 6.978, 17.015], [5.343, 0.102, 15.713], [1.28, 4.12, 14.592], [10.299, 3.27, 16.14], [4.065, -0.025, 14.663], [4.979, 2.492, 18.575], [8.602, 0.557, 15.859], [8.961, 7.426, 15.208], [5.212, 3.842, 17.04], [4.93, 9.211, 16.665], [10.216, 3.486, 18.783], [6.994, 0.485, 15.123]]}, "run_times": ["melt and quench of 2 cells with the learned potential PET-MAD, 64 runs (172 atoms): 1,989 to 6,439 s each on 4 vCPUs (AMD EPYC, Intel Xeon).", "r²SCAN relaxation, 128 runs (172 atoms): 423 to 2,079 s each on 16 vCPUs (AMD EPYC, Intel Xeon).", "HSE06 single point, 4 runs (172 atoms): 623 to 1,666 s each on 16 vCPUs (AMD EPYC, Intel Xeon)."]}